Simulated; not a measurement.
{"formula": "BaFe4As12", "space_group": "Im-3", "property": "magnetic moments under pressure", "method": {"name": "r²SCAN, from cells of slightly less and more volume with the shape and atoms relaxed, at 0 K", "program": "dft", "known_error": "In our tests of r²SCAN on three strongly magnetic metals, the net moment's fall with pressure was within 12% of the measured one in two of them, but three times too small in YFe₂, and in 29 crystals whose d ln m/d ln V was 1 or more, another meta-GGA found no magnetic order in half, and typically differed by a factor of two in the rest."}, "notes": ["The remaining notes are on the crystal's structure and ground state.", "r²SCAN puts the magnetic metals Cr, Fe and Co too low in energy beside many of their compounds, so one that has been made can seem unstable, most of all where that element is among its competing phases.", "r²SCAN can give a metal moments that are too large, or that the real one lacks, and can choose the wrong order."], "caution": "Some of these results are doubtful; see the notes after them.", "structure": {"cell": {"a": 8.396}, "sites": [["Ba", "2a", 0, 0, 0], ["Fe", "8c", 0.25, 0.25, 0.25], ["As", "24g", 0, 0.1536, 0.3482]], "relaxed_in": "r²SCAN", "starting_structure": "a calculated one from the Alexandria database"}, "values": {"log_moment_slope_with_log_volume": 2.42, "hydrostatic_bulk_modulus_GPa": 112}, "ground_state": {"method": "r²SCAN", "program": "dft", "energy_above_hull_meV_per_atom": 27, "magnetic_order": "antiferromagnetic", "kind_of_order_is_decided_in_this_method": false}, "notes_on_the_results": {"notes": ["With 2% less and more volume (steps of 0.02 in ln V), and the shape and atoms relaxed, in the same magnetic order, the pressure changes by +2.33 and −2.13 GPa, which is a bulk modulus of 112 GPa.", "The integral of the spin density's size, which is 0.21 μB per atom, changes by −4.84% when squeezed and by +4.84% when stretched, so d ln m/d ln V is 2.42.", "Its elastic constants didn't settle whether the structure is mechanically stable, and these results are for it with its symmetry kept.", "The remaining notes are on the crystal's structure and ground state.", "The magnetic order is undecided, since a last start reached a state below the one that is given, and no other orders were tried there.", "Relaxed from the opposed order's symmetrised structure and larger moments, the crystal reaches a state with parallel spins that lies 7.2 meV per magnetic atom below the state that is given. So it would distort, and the values are the undistorted crystal's.", "In its magnetic order, a distortion strains the crystal by up to 0.6% and shifts atoms by up to 0.05 Å, which is averaged out in the structure that is given.", "The ground state's bands, in r²SCAN, touch or overlap only slightly, and that functional can close a real gap."]}, "run_times": {"this_property": ["r²SCAN relaxation in a fixed cell, 9 runs (34 atoms, 144 k-points, spin-polarised): from 3.4 min (5 steps) to 16 min (7 steps) on 16 vCPUs, summing to 88 min."]}}